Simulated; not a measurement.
{"material": "amorphous B₀.₉Mg₀.₁O₁.₄₅ on GaN", "family": "amorphous insulators on GaN and silicon carbide", "design": {"channel": "GaN", "host": "B", "guest": "Mg", "share": 0.1, "nitrogen": 0}, "what": "one periodic stack of amorphous B₀.₉Mg₀.₁O₁.₄₅ and GaN(0001), with two interfaces", "formula": "Ga120Mg6B52H18N120O93", "method": "Quenched from the melt with the learned potential PET-MAD, and partly relaxed in r²SCAN with the channel's inner planes held. The barriers use this stack's line-up, HSE06 edges for the channel, and dielectric-dependent PBE0 edges for the vibrating glass. The channel is two mirrored halves, whose backs are capped with hydrogen and face each other across a gap.", "check_against_measurements": {"summary": "Barriers for holes were compared with 18 photoemission values from three groups, mostly of simple oxides on GaN. A change of insulator within one group's values was 0.63 eV off, against 1.03 eV for predicting no change, but among the metal oxides alone it was hardly better than predicting no change. Barriers for electrons failed the same check (1.6 eV off, no better than no change), and oxynitrides, the interface's own dipole and the other properties are unchecked.", "properties": {"barrier for holes": {"bar": "missed, with an error in a change of 0.63 eV, where 0.5 was allowed and predicting no change gives 1.03", "least_change_taken_as_resolved": "0.65 eV"}}, "failed": {"barrier for electrons": "an error in a change of 1.63 eV, against a bar of 0.50 and 1.60 for predicting no change"}}, "known_limit": "Against 12 measured cases on GaN and SiC, ten of this method's conduction edges were within about 0.8 eV, as often high as low. MgO's was about 3 eV too low, and that of an oxide of Al and Ti 1.5 eV too high. So a change in the barrier for electrons between insulators was no better than predicting none.", "caveats": ["By our own rule, a cell is partly crystallised if its cations' strongest Bragg peak is over half a perfect crystal's. Glassy ones have 0.15 to 0.4 of it, and some lie between.", "The hybrid's gaps of these glasses can miss those of real films by about 2 eV either way. Silica's is 9.9 eV against a measured 8.9 (Afanas'ev and Stesmans, 2000), and MgO's barriers on GaN are 2.3 eV for holes and 0.1 for electrons, against a measured 1.2 and 2.8 (Supardan and colleagues, 2019)."], "quench_ps": 13.8, "partly_crystallised": false, "strongest_bragg_peak_of_the_cations": 0.155, "barriers_ev": {"electrons": 4.166, "holes": 2.226}, "r2scan_gap_at_one_k_point_ev": 1.131, "largest_force_left_ev_angstrom": 0.164, "structure_from_learned_potential": {"lattice_angstrom": [[9.567, 5.524, 0.0], [-9.567, 5.524, 0.0], [0.0, 0.0, 49.67]], "sites_fractional": [["Ga", 0.9972, 0.4975, 0.5614], ["Ga", 0.1707, 0.8298, 0.566], ["Ga", 0.0046, 0.9992, 0.5649], ["Ga", 0.1643, 0.335, 0.5651], ["Ga", 0.3321, 0.6652, 0.5646], ["Ga", 0.3282, 0.1632, 0.5657], ["Ga", 0.5012, 0.4985, 0.5663], ["Ga", 0.6677, 0.8299, 0.5669], ["Ga", 0.4999, 0.998, 0.5646], ["Ga", 0.6621, 0.3253, 0.5654], ["Ga", 0.8395, 0.6593, 0.5668], ["Ga", 0.8316, 0.1618, 0.5574], ["N", 0.1647, 0.6625, 0.5508], ["N", 0.333, 0.9984, 0.5519], ["N", 0.1656, 0.1707, 0.5517], ["N", 0.3343, 0.4991, 0.5527], ["N", 0.5026, 0.8317, 0.5525], ["N", 0.497, 0.3297, 0.5529], ["N", 0.6723, 0.6648, 0.5539], ["N", 0.835, 0.9958, 0.5521], ["N", 0.6661, 0.1629, 0.5504], ["N", 0.8269, 0.4907, 0.5512], ["N", 0.0021, 0.8286, 0.5529], ["N", 0.9974, 0.3304, 0.5504], ["Ga", 0.1674, 0.6675, 0.5122], ["Ga", 0.3328, 0.9998, 0.513], ["Ga", 0.167, 0.1675, 0.5128], ["Ga", 0.334, 0.5001, 0.5132], ["Ga", 0.5008, 0.8334, 0.5131], ["Ga", 0.499, 0.3327, 0.5134], ["Ga", 0.6677, 0.6661, 0.5138], ["Ga", 0.8336, 0.9971, 0.5121], ["Ga", 0.6649, 0.1666, 0.5115], ["Ga", 0.8315, 0.4989, 0.5124], ["Ga", 0.0005, 0.8319, 0.5134], ["Ga", 0.0014, 0.3342, 0.5112], ["N", 0.0, 0.5, 0.4997], ["N", 0.1667, 0.8333, 0.4997], ["N", 0.0, 0.0, 0.4997], ["N", 0.1667, 0.3333, 0.4997], ["N", 0.3333, 0.6667, 0.4997], ["N", 0.3333, 0.1667, 0.4997], ["N", 0.5, 0.5, 0.4997], ["N", 0.6667, 0.8333, 0.4997], ["N", 0.5, 0.0, 0.4997], ["N", 0.6667, 0.3333, 0.4997], ["N", 0.8333, 0.6667, 0.4997], ["N", 0.8333, 0.1667, 0.4997], ["Ga", 0.0, 0.5, 0.4603], ["Ga", 0.1667, 0.8333, 0.4603], ["Ga", 0.0, 0.0, 0.4603], ["Ga", 0.1667, 0.3333, 0.4603], ["Ga", 0.3333, 0.6667, 0.4603], ["Ga", 0.3333, 0.1667, 0.4603], ["Ga", 0.5, 0.5, 0.4603], ["Ga", 0.6667, 0.8333, 0.4603], ["Ga", 0.5, 0.0, 0.4603], ["Ga", 0.6667, 0.3333, 0.4603], ["Ga", 0.8333, 0.6667, 0.4603], ["Ga", 0.8333, 0.1667, 0.4603], ["N", 0.1667, 0.6667, 0.4474], ["N", 0.3333, 1.0, 0.4474], ["N", 0.1667, 0.1667, 0.4474], ["N", 0.3333, 0.5, 0.4474], ["N", 0.5, 0.8333, 0.4474], ["N", 0.5, 0.3333, 0.4474], ["N", 0.6667, 0.6667, 0.4474], ["N", 0.8333, 1.0, 0.4474], ["N", 0.6667, 0.1667, 0.4474], ["N", 0.8333, 0.5, 0.4474], ["N", 0.0, 0.8333, 0.4474], ["N", 1.0, 0.3333, 0.4474], ["Ga", 0.1667, 0.6667, 0.408], ["Ga", 0.3333, 1.0, 0.408], ["Ga", 0.1667, 0.1667, 0.408], ["Ga", 0.3333, 0.5, 0.408], ["Ga", 0.5, 0.8333, 0.408], ["Ga", 0.5, 0.3333, 0.408], ["Ga", 0.6667, 0.6667, 0.408], ["Ga", 0.8333, 1.0, 0.408], ["Ga", 0.6667, 0.1667, 0.408], ["Ga", 0.8333, 0.5, 0.408], ["Ga", 0.0, 0.8333, 0.408], ["Ga", 1.0, 0.3333, 0.408], ["N", 0.0, 0.5, 0.3951], ["N", 0.1667, 0.8333, 0.3951], ["N", 0.0, 0.0, 0.3951], ["N", 0.1667, 0.3333, 0.3951], ["N", 0.3333, 0.6667, 0.3951], ["N", 0.3333, 0.1667, 0.3951], ["N", 0.5, 0.5, 0.3951], ["N", 0.6667, 0.8333, 0.3951], ["N", 0.5, 0.0, 0.3951], ["N", 0.6667, 0.3333, 0.3951], ["N", 0.8333, 0.6667, 0.3951], ["N", 0.8333, 0.1667, 0.3951], ["Ga", 0.0, 0.5, 0.3557], ["Ga", 0.1667, 0.8333, 0.3557], ["Ga", 0.0, 0.0, 0.3557], ["Ga", 0.1667, 0.3333, 0.3557], ["Ga", 0.3333, 0.6667, 0.3557], ["Ga", 0.3333, 0.1667, 0.3557], ["Ga", 0.5, 0.5, 0.3557], ["Ga", 0.6667, 0.8333, 0.3557], ["Ga", 0.5, 0.0, 0.3557], ["Ga", 0.6667, 0.3333, 0.3557], ["Ga", 0.8333, 0.6667, 0.3557], ["Ga", 0.8333, 0.1667, 0.3557], ["N", 0.1667, 0.6667, 0.3428], ["N", 0.3333, 1.0, 0.3428], ["N", 0.1667, 0.1667, 0.3428], ["N", 0.3333, 0.5, 0.3428], ["N", 0.5, 0.8333, 0.3428], ["N", 0.5, 0.3333, 0.3428], ["N", 0.6667, 0.6667, 0.3428], ["N", 0.8333, 1.0, 0.3428], ["N", 0.6667, 0.1667, 0.3428], ["N", 0.8333, 0.5, 0.3428], ["N", 0.0, 0.8333, 0.3428], ["N", 1.0, 0.3333, 0.3428], ["H", 0.3333, 1.0, 0.3223], ["H", 0.1667, 0.1667, 0.3223], ["H", 0.3333, 0.5, 0.3223], ["H", 0.5, 0.8333, 0.3223], ["H", 0.6667, 0.6667, 0.3223], ["H", 0.6667, 0.1667, 0.3223], ["H", 0.8333, 0.5, 0.3223], ["H", 0.0, 0.8333, 0.3223], ["H", 1.0, 0.3333, 0.3223], ["Ga", 0.9958, 0.5013, 0.0002], ["Ga", 0.167, 0.8416, 0.0016], ["Ga", 0.0028, 0.0023, 0.0002], ["Ga", 0.1662, 0.3344, 0.0005], ["Ga", 0.335, 0.6718, 0.9986], ["Ga", 0.3363, 0.1726, 0.0011], ["Ga", 0.5018, 0.5035, 0.0068], ["Ga", 0.6661, 0.8395, 0.9975], ["Ga", 0.4914, 0.9978, 0.0008], ["Ga", 0.6624, 0.3348, 0.001], ["Ga", 0.8383, 0.6661, 0.0004], ["Ga", 0.8341, 0.1769, 0.9994], ["N", 0.1653, 0.6705, 0.0114], ["N", 0.3309, 0.0047, 0.0147], ["N", 0.168, 0.17, 0.0131], ["N", 0.3334, 0.5031, 0.0126], ["N", 0.4999, 0.8343, 0.0127], ["N", 0.4992, 0.3377, 0.0154], ["N", 0.6712, 0.6726, 0.0113], ["N", 0.8345, 0.0062, 0.0108], ["N", 0.6608, 0.1651, 0.0124], ["N", 0.8301, 0.498, 0.014], ["N", 0.9984, 0.8349, 0.014], ["N", 0.0042, 0.3403, 0.0133], ["Ga", 0.1664, 0.6671, 0.0517], ["Ga", 0.3333, 0.0006, 0.0531], ["Ga", 0.167, 0.1668, 0.0523], ["Ga", 0.3316, 0.5003, 0.0527], ["Ga", 0.5002, 0.8333, 0.0519], ["Ga", 0.4999, 0.3324, 0.0539], ["Ga", 0.6695, 0.6697, 0.0524], ["Ga", 0.8336, 0.0011, 0.0512], ["Ga", 0.6658, 0.166, 0.052], ["Ga", 0.833, 0.4996, 0.0527], ["Ga", 0.0003, 0.8339, 0.0527], ["Ga", 0.0004, 0.3342, 0.0524], ["N", 0.0, 0.5, 0.0652], ["N", 0.1667, 0.8333, 0.0652], ["N", 0.0, 0.0, 0.0652], ["N", 0.1667, 0.3333, 0.0652], ["N", 0.3333, 0.6667, 0.0652], ["N", 0.3333, 0.1667, 0.0652], ["N", 0.5, 0.5, 0.0652], ["N", 0.6667, 0.8333, 0.0652], ["N", 0.5, 0.0, 0.0652], ["N", 0.6667, 0.3333, 0.0652], ["N", 0.8333, 0.6667, 0.0652], ["N", 0.8333, 0.1667, 0.0652], ["Ga", 0.0, 0.5, 0.1046], ["Ga", 0.1667, 0.8333, 0.1046], ["Ga", 0.0, 0.0, 0.1046], ["Ga", 0.1667, 0.3333, 0.1046], ["Ga", 0.3333, 0.6667, 0.1046], ["Ga", 0.3333, 0.1667, 0.1046], ["Ga", 0.5, 0.5, 0.1046], ["Ga", 0.6667, 0.8333, 0.1046], ["Ga", 0.5, 0.0, 0.1046], ["Ga", 0.6667, 0.3333, 0.1046], ["Ga", 0.8333, 0.6667, 0.1046], ["Ga", 0.8333, 0.1667, 0.1046], ["N", 0.1667, 0.6667, 0.1175], ["N", 0.3333, 1.0, 0.1175], ["N", 0.1667, 0.1667, 0.1175], ["N", 0.3333, 0.5, 0.1175], ["N", 0.5, 0.8333, 0.1175], ["N", 0.5, 0.3333, 0.1175], ["N", 0.6667, 0.6667, 0.1175], ["N", 0.8333, 1.0, 0.1175], ["N", 0.6667, 0.1667, 0.1175], ["N", 0.8333, 0.5, 0.1175], ["N", 0.0, 0.8333, 0.1175], ["N", 1.0, 0.3333, 0.1175], ["Ga", 0.1667, 0.6667, 0.1569], ["Ga", 0.3333, 1.0, 0.1569], ["Ga", 0.1667, 0.1667, 0.1569], ["Ga", 0.3333, 0.5, 0.1569], ["Ga", 0.5, 0.8333, 0.1569], ["Ga", 0.5, 0.3333, 0.1569], ["Ga", 0.6667, 0.6667, 0.1569], ["Ga", 0.8333, 1.0, 0.1569], ["Ga", 0.6667, 0.1667, 0.1569], ["Ga", 0.8333, 0.5, 0.1569], ["Ga", 0.0, 0.8333, 0.1569], ["Ga", 1.0, 0.3333, 0.1569], ["N", 0.0, 0.5, 0.1698], ["N", 0.1667, 0.8333, 0.1698], ["N", 0.0, 0.0, 0.1698], ["N", 0.1667, 0.3333, 0.1698], ["N", 0.3333, 0.6667, 0.1698], ["N", 0.3333, 0.1667, 0.1698], ["N", 0.5, 0.5, 0.1698], ["N", 0.6667, 0.8333, 0.1698], ["N", 0.5, 0.0, 0.1698], ["N", 0.6667, 0.3333, 0.1698], ["N", 0.8333, 0.6667, 0.1698], ["N", 0.8333, 0.1667, 0.1698], ["Ga", 0.0, 0.5, 0.2092], ["Ga", 0.1667, 0.8333, 0.2092], ["Ga", 0.0, 0.0, 0.2092], ["Ga", 0.1667, 0.3333, 0.2092], ["Ga", 0.3333, 0.6667, 0.2092], ["Ga", 0.3333, 0.1667, 0.2092], ["Ga", 0.5, 0.5, 0.2092], ["Ga", 0.6667, 0.8333, 0.2092], ["Ga", 0.5, 0.0, 0.2092], ["Ga", 0.6667, 0.3333, 0.2092], ["Ga", 0.8333, 0.6667, 0.2092], ["Ga", 0.8333, 0.1667, 0.2092], ["N", 0.1667, 0.6667, 0.222], ["N", 0.3333, 1.0, 0.222], ["N", 0.1667, 0.1667, 0.222], ["N", 0.3333, 0.5, 0.222], ["N", 0.5, 0.8333, 0.222], ["N", 0.5, 0.3333, 0.222], ["N", 0.6667, 0.6667, 0.222], ["N", 0.8333, 1.0, 0.222], ["N", 0.6667, 0.1667, 0.222], ["N", 0.8333, 0.5, 0.222], ["N", 0.0, 0.8333, 0.222], ["N", 1.0, 0.3333, 0.222], ["H", 0.3333, 1.0, 0.2426], ["H", 0.1667, 0.1667, 0.2426], ["H", 0.3333, 0.5, 0.2426], ["H", 0.5, 0.8333, 0.2426], ["H", 0.6667, 0.6667, 0.2426], ["H", 0.6667, 0.1667, 0.2426], ["H", 0.8333, 0.5, 0.2426], ["H", 0.0, 0.8333, 0.2426], ["H", 1.0, 0.3333, 0.2426], ["O", 0.8932, 0.6755, 0.9652], ["O", 0.4356, 0.0188, 0.7986], ["B", 0.8054, 0.1354, 0.8516], ["O", 0.4276, 0.9544, 0.966], ["B", 0.7909, 0.5306, 0.8134], ["O", 0.2279, 0.4328, 0.7443], ["O", 0.6068, 0.6788, 0.6359], ["B", 0.9423, 0.4294, 0.6554], ["O", 0.3055, 0.5679, 0.6605], ["O", 0.4349, 0.7641, 0.6793], ["O", 0.2416, 0.5614, 0.9192], ["O", 0.2059, 0.0337, 0.6843], ["B", 0.3248, 0.9562, 0.952], ["O", 0.6172, 0.1653, 0.6829], ["O", 0.8716, 0.6201, 0.6015], ["O", 0.7107, 0.1415, 0.8361], ["Mg", 0.2642, 0.9973, 0.8168], ["O", 0.5215, 0.0303, 0.6005], ["B", 0.0324, 0.5311, 0.7488], ["O", 0.1981, 0.9798, 0.8753], ["B", 0.083, 0.8605, 0.8653], ["B", 0.7228, 0.9604, 0.8913], ["O", 0.2899, 0.308, 0.7129], ["O", 0.0947, 0.3061, 0.7825], ["O", 0.2885, 0.1351, 0.6015], ["O", 0.7624, 0.0899, 0.8814], ["B", 0.5447, 0.2009, 0.6638], ["B", 0.9318, 0.8043, 0.8235], ["O", 0.0397, 0.8797, 0.9246], ["B", 0.9341, 0.602, 0.9498], ["O", 0.9762, 0.6389, 0.9239], ["B", 0.2833, 0.4426, 0.8233], ["O", 0.7778, 0.9002, 0.6478], ["O", 0.6491, 0.8311, 0.9615], ["O", 0.5107, 0.8664, 0.7776], ["O", 0.3502, 0.9133, 0.8558], ["O", 0.8662, 0.2671, 0.7849], ["B", 0.005, 0.7604, 0.9107], ["Mg", 0.0064, 0.106, 0.8084], ["B", 0.9171, 0.5465, 0.6151], ["B", 0.1399, 0.7898, 0.7542], ["O", 0.8987, 0.881, 0.7549], ["O", 0.3076, 0.7815, 0.6407], ["O", 0.1246, 0.3579, 0.6004], ["B", 0.511, 0.2611, 0.9531], ["O", 0.701, 0.8625, 0.6024], ["B", 0.0033, 0.3587, 0.7805], ["O", 0.86, 0.0518, 0.7764], ["O", 0.1835, 0.8916, 0.9631], ["B", 0.3141, 0.7783, 0.8625], ["O", 0.44, 0.1077, 0.8859], ["O", 0.0443, 0.2361, 0.9191], ["O", 0.531, 0.1468, 0.6393], ["B", 0.209, 0.5864, 0.8943], ["B", 0.3449, 0.6508, 0.9372], ["O", 0.693, 0.9353, 0.9182], ["B", 0.739, 0.1771, 0.6705], ["Mg", 0.5473, 0.9589, 0.6916], ["O", 0.2548, 0.7243, 0.887], ["Mg", 0.9047, 0.2636, 0.8989], ["B", 0.0741, 0.3816, 0.8572], ["B", 0.0604, 0.4174, 0.6129], ["O", 0.6444, 0.286, 0.6014], ["O", 0.7402, 0.0538, 0.6742], ["O", 0.3749, 0.5546, 0.7073], ["B", 0.1044, 0.2784, 0.9411], ["Mg", 0.5854, 0.1929, 0.8197], ["O", 0.9751, 0.122, 0.6613], ["O", 0.6864, 0.8857, 0.7471], ["O", 0.9974, 0.7595, 0.883], ["O", 0.0443, 0.4945, 0.7748], ["O", 0.4789, 0.4515, 0.6494], ["B", 0.8095, 0.9339, 0.7589], ["O", 0.8794, 0.6611, 0.8123], ["B", 0.2761, 0.7608, 0.6126], ["B", 0.2647, 0.2122, 0.732], ["O", 0.6333, 0.3521, 0.9656], ["B", 0.2814, 0.0352, 0.7054], ["B", 0.4106, 0.3219, 0.6587], ["B", 0.8435, 0.028, 0.6594], ["B", 0.1592, 0.0495, 0.6121], ["B", 0.3745, 0.9087, 0.7301], ["O", 0.8243, 0.2859, 0.6563], ["O", 0.9905, 0.4823, 0.5999], ["O", 0.322, 0.6801, 0.6009], ["B", 0.3448, 0.7085, 0.6559], ["O", 0.3224, 0.5628, 0.8089], ["O", 0.8447, 0.3477, 0.9238], ["O", 0.8505, 0.2397, 0.9653], ["O", 0.3823, 0.1917, 0.9656], ["O", 0.8343, 0.8074, 0.8412], ["O", 0.4959, 0.4931, 0.6026], ["O", 0.0318, 0.9921, 0.9644], ["B", 0.4246, 0.8951, 0.7923], ["O", 0.1695, 0.322, 0.9634], ["O", 0.4127, 0.1947, 0.8311], ["O", 0.2921, 0.1047, 0.7287], ["O", 0.3102, 0.7755, 0.8042], ["O", 0.9585, 0.8993, 0.8007], ["O", 0.337, 0.6937, 0.8462], ["O", 0.1321, 0.3855, 0.6987], ["B", 0.2582, 0.4193, 0.7164], ["B", 0.3789, 0.6175, 0.6848], ["O", 0.0325, 0.0006, 0.6006], ["B", 0.5658, 0.1562, 0.6122], ["O", 0.0508, 0.6615, 0.7443], ["O", 0.1541, 0.0081, 0.6389], ["O", 0.0684, 0.8493, 0.8377], ["B", 0.2041, 0.0897, 0.66], ["O", 0.0968, 0.862, 0.7702], ["O", 0.1563, 0.3794, 0.8372], ["B", 0.0393, 0.4349, 0.7027], ["B", 0.3309, 0.0042, 0.8725], ["Mg", 0.1263, 0.3101, 0.6606], ["O", 0.3346, 0.9956, 0.926], ["O", 0.9467, 0.4908, 0.9623], ["O", 0.2095, 0.2159, 0.757], ["B", 0.3239, 0.6787, 0.8185], ["O", 0.2015, 0.8148, 0.6019], ["O", 0.709, 0.4031, 0.814], ["O", 0.9966, 0.4353, 0.729], ["O", 0.1908, 0.1362, 0.817], ["O", 0.3429, 0.9504, 0.7058], ["O", 0.9379, 0.2818, 0.8594], ["O", 0.7302, 0.8657, 0.8747], ["O", 0.2809, 0.8498, 0.7501], ["O", 0.4735, 0.7406, 0.9269], ["O", 0.9087, 0.5222, 0.6415], ["O", 0.9887, 0.4759, 0.6825], ["O", 0.6774, 0.0904, 0.761], ["B", 0.8096, 0.9063, 0.8514], ["B", 0.0758, 0.9191, 0.9505], ["O", 0.5057, 0.9271, 0.7308], ["O", 0.2654, 0.2393, 0.6573], ["O", 0.3615, 0.3804, 0.8227], ["B", 0.3226, 0.2386, 0.8241], ["B", 0.4322, 0.1162, 0.9131], ["B", 0.594, 0.9399, 0.7552], ["B", 0.9819, 0.8763, 0.7744], ["B", 0.5286, 0.5437, 0.6275], ["B", 0.7964, 0.135, 0.774], ["O", 0.4792, 0.2673, 0.6732], ["O", 0.8658, 0.0417, 0.8412], ["O", 0.5172, 0.2363, 0.9262], ["O", 0.3068, 0.6357, 0.9633], ["B", 0.6958, 0.8135, 0.6274], ["O", 0.1208, 0.4745, 0.8787], ["B", 0.6054, 0.8356, 0.9362], ["B", 0.1836, 0.3238, 0.7608], ["B", 0.8712, 0.3472, 0.949], ["O", 0.0525, 0.4146, 0.6401]]}, "structure_after_r2scan": {"lattice_angstrom": [[9.567, 5.524, 0.0], [-9.567, 5.524, 0.0], [0.0, 0.0, 49.67]], "sites_fractional": [["Ga", 0.9985, 0.5002, 0.5618], ["Ga", 0.1708, 0.8333, 0.5655], ["Ga", 0.0061, 0.0023, 0.5652], ["Ga", 0.1662, 0.3386, 0.5652], ["Ga", 0.3336, 0.6703, 0.5657], ["Ga", 0.3292, 0.1665, 0.5656], ["Ga", 0.5042, 0.5045, 0.5664], ["Ga", 0.6698, 0.8336, 0.5668], ["Ga", 0.5012, 0.0023, 0.5647], ["Ga", 0.6637, 0.3291, 0.5651], ["Ga", 0.8408, 0.6628, 0.5665], ["Ga", 0.8327, 0.164, 0.5579], ["N", 0.166, 0.6651, 0.551], ["N", 0.3343, 0.0023, 0.5516], ["N", 0.1667, 0.1739, 0.5516], ["N", 0.3363, 0.5041, 0.5531], ["N", 0.5041, 0.8354, 0.5527], ["N", 0.4983, 0.3345, 0.553], ["N", 0.675, 0.6693, 0.5534], ["N", 0.8374, 0.9991, 0.5518], ["N", 0.6679, 0.1663, 0.5505], ["N", 0.829, 0.4938, 0.5512], ["N", 0.003, 0.8323, 0.5526], ["N", 0.9986, 0.333, 0.5507], ["Ga", 0.1676, 0.6677, 0.5124], ["Ga", 0.333, 0.0004, 0.513], ["Ga", 0.167, 0.1679, 0.5129], ["Ga", 0.3343, 0.501, 0.5135], ["Ga", 0.5008, 0.8337, 0.5134], ["Ga", 0.499, 0.3335, 0.5136], ["Ga", 0.6683, 0.667, 0.5138], ["Ga", 0.8339, 0.9976, 0.5123], ["Ga", 0.6652, 0.1668, 0.5117], ["Ga", 0.8319, 0.4993, 0.5125], ["Ga", 0.0005, 0.8325, 0.5134], ["Ga", 0.0015, 0.3344, 0.5115], ["N", 0.0, 0.5, 0.4997], ["N", 0.1667, 0.8333, 0.4997], ["N", 0.0, 0.0, 0.4997], ["N", 0.1667, 0.3333, 0.4997], ["N", 0.3333, 0.6667, 0.4997], ["N", 0.3333, 0.1667, 0.4997], ["N", 0.5, 0.5, 0.4997], ["N", 0.6667, 0.8333, 0.4997], ["N", 0.5, 0.0, 0.4997], ["N", 0.6667, 0.3333, 0.4997], ["N", 0.8333, 0.6667, 0.4997], ["N", 0.8333, 0.1667, 0.4997], ["Ga", 0.0, 0.5, 0.4603], ["Ga", 0.1667, 0.8333, 0.4603], ["Ga", 0.0, 0.0, 0.4603], ["Ga", 0.1667, 0.3333, 0.4603], ["Ga", 0.3333, 0.6667, 0.4603], ["Ga", 0.3333, 0.1667, 0.4603], ["Ga", 0.5, 0.5, 0.4603], ["Ga", 0.6667, 0.8333, 0.4603], ["Ga", 0.5, 0.0, 0.4603], ["Ga", 0.6667, 0.3333, 0.4603], ["Ga", 0.8333, 0.6667, 0.4603], ["Ga", 0.8333, 0.1667, 0.4603], ["N", 0.1667, 0.6667, 0.4474], ["N", 0.3333, 1.0, 0.4474], ["N", 0.1667, 0.1667, 0.4474], ["N", 0.3333, 0.5, 0.4474], ["N", 0.5, 0.8333, 0.4474], ["N", 0.5, 0.3333, 0.4474], ["N", 0.6667, 0.6667, 0.4474], ["N", 0.8333, 1.0, 0.4474], ["N", 0.6667, 0.1667, 0.4474], ["N", 0.8333, 0.5, 0.4474], ["N", 0.0, 0.8333, 0.4474], ["N", 1.0, 0.3333, 0.4474], ["Ga", 0.1667, 0.6667, 0.408], ["Ga", 0.3333, 1.0, 0.408], ["Ga", 0.1667, 0.1667, 0.408], ["Ga", 0.3333, 0.5, 0.408], ["Ga", 0.5, 0.8333, 0.408], ["Ga", 0.5, 0.3333, 0.408], ["Ga", 0.6667, 0.6667, 0.408], ["Ga", 0.8333, 1.0, 0.408], ["Ga", 0.6667, 0.1667, 0.408], ["Ga", 0.8333, 0.5, 0.408], ["Ga", 0.0, 0.8333, 0.408], ["Ga", 1.0, 0.3333, 0.408], ["N", 0.0, 0.5, 0.3951], ["N", 0.1667, 0.8333, 0.3951], ["N", 0.0, 0.0, 0.3951], ["N", 0.1667, 0.3333, 0.3951], ["N", 0.3333, 0.6667, 0.3951], ["N", 0.3333, 0.1667, 0.3951], ["N", 0.5, 0.5, 0.3951], ["N", 0.6667, 0.8333, 0.3951], ["N", 0.5, 0.0, 0.3951], ["N", 0.6667, 0.3333, 0.3951], ["N", 0.8333, 0.6667, 0.3951], ["N", 0.8333, 0.1667, 0.3951], ["Ga", 0.0, 0.5, 0.3557], ["Ga", 0.1667, 0.8333, 0.3557], ["Ga", 0.0, 0.0, 0.3557], ["Ga", 0.1667, 0.3333, 0.3557], ["Ga", 0.3333, 0.6667, 0.3557], ["Ga", 0.3333, 0.1667, 0.3557], ["Ga", 0.5, 0.5, 0.3557], ["Ga", 0.6667, 0.8333, 0.3557], ["Ga", 0.5, 0.0, 0.3557], ["Ga", 0.6667, 0.3333, 0.3557], ["Ga", 0.8333, 0.6667, 0.3557], ["Ga", 0.8333, 0.1667, 0.3557], ["N", 0.1667, 0.6667, 0.3428], ["N", 0.3333, 1.0, 0.3428], ["N", 0.1667, 0.1667, 0.3428], ["N", 0.3333, 0.5, 0.3428], ["N", 0.5, 0.8333, 0.3428], ["N", 0.5, 0.3333, 0.3428], ["N", 0.6667, 0.6667, 0.3428], ["N", 0.8333, 1.0, 0.3428], ["N", 0.6667, 0.1667, 0.3428], ["N", 0.8333, 0.5, 0.3428], ["N", 0.0, 0.8333, 0.3428], ["N", 1.0, 0.3333, 0.3428], ["H", 0.3333, 1.0, 0.3223], ["H", 0.1667, 0.1667, 0.3223], ["H", 0.3333, 0.5, 0.3223], ["H", 0.5, 0.8333, 0.3223], ["H", 0.6667, 0.6667, 0.3223], ["H", 0.6667, 0.1667, 0.3223], ["H", 0.8333, 0.5, 0.3223], ["H", 0.0, 0.8333, 0.3223], ["H", 1.0, 0.3333, 0.3223], ["Ga", 0.9959, 0.4976, 0.0007], ["Ga", 0.1667, 0.8386, 0.0016], ["Ga", 0.0023, 0.9983, 0.9995], ["Ga", 0.165, 0.3306, 0.9998], ["Ga", 0.3327, 0.6675, 0.9972], ["Ga", 0.3363, 0.1701, 0.0008], ["Ga", 0.5022, 0.5026, 0.006], ["Ga", 0.6626, 0.8315, 0.9982], ["Ga", 0.4903, 0.994, 0.0006], ["Ga", 0.6617, 0.3325, 0.0008], ["Ga", 0.8387, 0.663, 0.0005], ["Ga", 0.8322, 0.1726, 0.9994], ["N", 0.1648, 0.6679, 0.0115], ["N", 0.3306, 0.0025, 0.0146], ["N", 0.167, 0.1664, 0.0128], ["N", 0.3323, 0.5001, 0.0121], ["N", 0.4969, 0.8298, 0.0127], ["N", 0.4987, 0.3361, 0.015], ["N", 0.6726, 0.6691, 0.0123], ["N", 0.8325, 0.0013, 0.0103], ["N", 0.66, 0.1625, 0.0124], ["N", 0.8298, 0.4946, 0.0142], ["N", 0.9987, 0.8325, 0.014], ["N", 0.0031, 0.3359, 0.0132], ["Ga", 0.1666, 0.667, 0.0516], ["Ga", 0.3332, 0.0004, 0.053], ["Ga", 0.1669, 0.1664, 0.0521], ["Ga", 0.3315, 0.5001, 0.0523], ["Ga", 0.4992, 0.8327, 0.0518], ["Ga", 0.4998, 0.3324, 0.0536], ["Ga", 0.6694, 0.6687, 0.0525], ["Ga", 0.8333, 0.0003, 0.0511], ["Ga", 0.6655, 0.1657, 0.0519], ["Ga", 0.8328, 0.4993, 0.0528], ["Ga", 0.0002, 0.8336, 0.0527], ["Ga", 0.0004, 0.3338, 0.0523], ["N", 0.0, 0.5, 0.0652], ["N", 0.1667, 0.8333, 0.0652], ["N", 0.0, 0.0, 0.0652], ["N", 0.1667, 0.3333, 0.0652], ["N", 0.3333, 0.6667, 0.0652], ["N", 0.3333, 0.1667, 0.0652], ["N", 0.5, 0.5, 0.0652], ["N", 0.6667, 0.8333, 0.0652], ["N", 0.5, 0.0, 0.0652], ["N", 0.6667, 0.3333, 0.0652], ["N", 0.8333, 0.6667, 0.0652], ["N", 0.8333, 0.1667, 0.0652], ["Ga", 0.0, 0.5, 0.1046], ["Ga", 0.1667, 0.8333, 0.1046], ["Ga", 0.0, 0.0, 0.1046], ["Ga", 0.1667, 0.3333, 0.1046], ["Ga", 0.3333, 0.6667, 0.1046], ["Ga", 0.3333, 0.1667, 0.1046], ["Ga", 0.5, 0.5, 0.1046], ["Ga", 0.6667, 0.8333, 0.1046], ["Ga", 0.5, 0.0, 0.1046], ["Ga", 0.6667, 0.3333, 0.1046], ["Ga", 0.8333, 0.6667, 0.1046], ["Ga", 0.8333, 0.1667, 0.1046], ["N", 0.1667, 0.6667, 0.1175], ["N", 0.3333, 1.0, 0.1175], ["N", 0.1667, 0.1667, 0.1175], ["N", 0.3333, 0.5, 0.1175], ["N", 0.5, 0.8333, 0.1175], ["N", 0.5, 0.3333, 0.1175], ["N", 0.6667, 0.6667, 0.1175], ["N", 0.8333, 1.0, 0.1175], ["N", 0.6667, 0.1667, 0.1175], ["N", 0.8333, 0.5, 0.1175], ["N", 0.0, 0.8333, 0.1175], ["N", 1.0, 0.3333, 0.1175], ["Ga", 0.1667, 0.6667, 0.1569], ["Ga", 0.3333, 1.0, 0.1569], ["Ga", 0.1667, 0.1667, 0.1569], ["Ga", 0.3333, 0.5, 0.1569], ["Ga", 0.5, 0.8333, 0.1569], ["Ga", 0.5, 0.3333, 0.1569], ["Ga", 0.6667, 0.6667, 0.1569], ["Ga", 0.8333, 1.0, 0.1569], ["Ga", 0.6667, 0.1667, 0.1569], ["Ga", 0.8333, 0.5, 0.1569], ["Ga", 0.0, 0.8333, 0.1569], ["Ga", 1.0, 0.3333, 0.1569], ["N", 0.0, 0.5, 0.1698], ["N", 0.1667, 0.8333, 0.1698], ["N", 0.0, 0.0, 0.1698], ["N", 0.1667, 0.3333, 0.1698], ["N", 0.3333, 0.6667, 0.1698], ["N", 0.3333, 0.1667, 0.1698], ["N", 0.5, 0.5, 0.1698], ["N", 0.6667, 0.8333, 0.1698], ["N", 0.5, 0.0, 0.1698], ["N", 0.6667, 0.3333, 0.1698], ["N", 0.8333, 0.6667, 0.1698], ["N", 0.8333, 0.1667, 0.1698], ["Ga", 0.0, 0.5, 0.2092], ["Ga", 0.1667, 0.8333, 0.2092], ["Ga", 0.0, 0.0, 0.2092], ["Ga", 0.1667, 0.3333, 0.2092], ["Ga", 0.3333, 0.6667, 0.2092], ["Ga", 0.3333, 0.1667, 0.2092], ["Ga", 0.5, 0.5, 0.2092], ["Ga", 0.6667, 0.8333, 0.2092], ["Ga", 0.5, 0.0, 0.2092], ["Ga", 0.6667, 0.3333, 0.2092], ["Ga", 0.8333, 0.6667, 0.2092], ["Ga", 0.8333, 0.1667, 0.2092], ["N", 0.1667, 0.6667, 0.222], ["N", 0.3333, 1.0, 0.222], ["N", 0.1667, 0.1667, 0.222], ["N", 0.3333, 0.5, 0.222], ["N", 0.5, 0.8333, 0.222], ["N", 0.5, 0.3333, 0.222], ["N", 0.6667, 0.6667, 0.222], ["N", 0.8333, 1.0, 0.222], ["N", 0.6667, 0.1667, 0.222], ["N", 0.8333, 0.5, 0.222], ["N", 0.0, 0.8333, 0.222], ["N", 1.0, 0.3333, 0.222], ["H", 0.3333, 1.0, 0.2426], ["H", 0.1667, 0.1667, 0.2426], ["H", 0.3333, 0.5, 0.2426], ["H", 0.5, 0.8333, 0.2426], ["H", 0.6667, 0.6667, 0.2426], ["H", 0.6667, 0.1667, 0.2426], ["H", 0.8333, 0.5, 0.2426], ["H", 0.0, 0.8333, 0.2426], ["H", 1.0, 0.3333, 0.2426], ["O", 0.8942, 0.667, 0.9654], ["O", 0.4175, 0.9415, 0.8079], ["B", 0.7893, 0.082, 0.8561], ["O", 0.4249, 0.9433, 0.966], ["B", 0.7695, 0.4822, 0.817], ["O", 0.2448, 0.4786, 0.7437], ["O", 0.6196, 0.7126, 0.6375], ["B", 0.9395, 0.4272, 0.654], ["O", 0.3218, 0.6261, 0.6615], ["O", 0.4578, 0.8231, 0.6801], ["O", 0.2151, 0.5073, 0.9199], ["O", 0.2628, 0.0586, 0.6822], ["B", 0.3231, 0.9465, 0.9519], ["O", 0.6351, 0.1987, 0.6812], ["O", 0.879, 0.627, 0.6009], ["O", 0.7135, 0.094, 0.8366], ["Mg", 0.2507, 0.9522, 0.8171], ["O", 0.5196, 0.04, 0.6003], ["B", 0.0613, 0.5585, 0.7496], ["O", 0.2368, 0.9263, 0.867], ["B", 0.1025, 0.817, 0.8636], ["B", 0.695, 0.9088, 0.8957], ["O", 0.323, 0.3704, 0.7109], ["O", 0.1059, 0.3289, 0.7791], ["O", 0.2927, 0.1493, 0.6015], ["O", 0.7259, 0.0339, 0.8846], ["B", 0.5606, 0.2319, 0.662], ["B", 0.9139, 0.7555, 0.8277], ["O", 0.0422, 0.8671, 0.9242], ["B", 0.9374, 0.5923, 0.951], ["O", 0.9922, 0.63, 0.926], ["B", 0.2466, 0.3606, 0.8305], ["O", 0.7944, 0.9399, 0.6462], ["O", 0.6018, 0.7674, 0.9645], ["O", 0.5298, 0.8507, 0.7791], ["O", 0.4273, 0.8843, 0.8679], ["O", 0.895, 0.2901, 0.7966], ["B", 0.0208, 0.7476, 0.9116], ["Mg", 0.0008, 0.0681, 0.8201], ["B", 0.9223, 0.5531, 0.6149], ["B", 0.175, 0.8226, 0.7589], ["O", 0.9347, 0.9235, 0.762], ["O", 0.3334, 0.8324, 0.6392], ["O", 0.1345, 0.3706, 0.6004], ["B", 0.5092, 0.2519, 0.9528], ["O", 0.7116, 0.8831, 0.6016], ["B", 0.0161, 0.3783, 0.7833], ["O", 0.8789, 0.0672, 0.7894], ["O", 0.1829, 0.8859, 0.9632], ["B", 0.3649, 0.7421, 0.8668], ["O", 0.4524, 0.0919, 0.8864], ["O", 0.0156, 0.191, 0.9214], ["O", 0.5268, 0.1588, 0.6392], ["B", 0.2033, 0.5299, 0.8931], ["B", 0.3133, 0.6046, 0.9376], ["O", 0.6625, 0.8911, 0.9227], ["B", 0.7477, 0.1944, 0.6685], ["Mg", 0.5747, 0.0038, 0.6983], ["O", 0.2593, 0.6666, 0.8847], ["Mg", 0.8602, 0.2032, 0.9043], ["B", 0.0525, 0.3066, 0.8607], ["B", 0.0699, 0.428, 0.6135], ["O", 0.6449, 0.2947, 0.6011], ["O", 0.7546, 0.0793, 0.677], ["O", 0.3915, 0.6145, 0.7084], ["B", 0.0854, 0.246, 0.9421], ["Mg", 0.5821, 0.1382, 0.8182], ["O", 0.9906, 0.1418, 0.6663], ["O", 0.7343, 0.95, 0.7522], ["O", 0.0229, 0.7391, 0.8844], ["O", 0.0389, 0.5064, 0.7753], ["O", 0.4656, 0.4831, 0.648], ["B", 0.8445, 0.9747, 0.7672], ["O", 0.8519, 0.6141, 0.8158], ["B", 0.287, 0.7874, 0.6126], ["B", 0.3047, 0.2747, 0.7296], ["O", 0.6319, 0.3426, 0.9652], ["B", 0.3295, 0.0848, 0.7058], ["B", 0.4275, 0.3577, 0.6579], ["B", 0.8584, 0.0538, 0.6621], ["B", 0.1645, 0.063, 0.6129], ["B", 0.4151, 0.9705, 0.7376], ["O", 0.8245, 0.2832, 0.6495], ["O", 0.9961, 0.4885, 0.6002], ["O", 0.3278, 0.7, 0.6016], ["B", 0.3686, 0.7665, 0.6566], ["O", 0.2652, 0.4834, 0.8219], ["O", 0.8431, 0.3379, 0.9239], ["O", 0.8457, 0.2241, 0.9645], ["O", 0.3803, 0.1833, 0.9651], ["O", 0.8298, 0.76, 0.8489], ["O", 0.5233, 0.5379, 0.6021], ["O", 0.0239, 0.9782, 0.9636], ["B", 0.433, 0.8384, 0.7973], ["O", 0.1598, 0.3015, 0.963], ["O", 0.4112, 0.1476, 0.8286], ["O", 0.3412, 0.174, 0.7254], ["O", 0.3363, 0.7, 0.8042], ["O", 0.9296, 0.8547, 0.8064], ["O", 0.4078, 0.6785, 0.8489], ["O", 0.1537, 0.4312, 0.6981], ["B", 0.281, 0.4745, 0.716], ["B", 0.3943, 0.6754, 0.6857], ["O", 0.0379, 0.0074, 0.6008], ["B", 0.5641, 0.1656, 0.6122], ["O", 0.1248, 0.7011, 0.7456], ["O", 0.1625, 0.0301, 0.64], ["O", 0.0589, 0.7973, 0.8375], ["B", 0.2334, 0.1132, 0.6601], ["O", 0.0984, 0.8515, 0.7775], ["O", 0.1102, 0.2654, 0.8403], ["B", 0.0434, 0.4557, 0.7024], ["B", 0.3716, 0.9659, 0.874], ["Mg", 0.1408, 0.328, 0.6631], ["O", 0.3337, 0.9845, 0.9258], ["O", 0.94, 0.476, 0.9634], ["O", 0.2468, 0.2695, 0.7544], ["B", 0.3398, 0.6235, 0.8247], ["O", 0.203, 0.8292, 0.6013], ["O", 0.692, 0.3542, 0.8168], ["O", 0.0085, 0.4723, 0.7283], ["O", 0.1837, 0.0883, 0.8176], ["O", 0.3916, 0.0033, 0.7117], ["O", 0.916, 0.2279, 0.8663], ["O", 0.7124, 0.8135, 0.8814], ["O", 0.3122, 0.9244, 0.7563], ["O", 0.4452, 0.687, 0.9276], ["O", 0.912, 0.5278, 0.6413], ["O", 0.9609, 0.4518, 0.6824], ["O", 0.6843, 0.1017, 0.78], ["B", 0.7989, 0.8542, 0.859], ["B", 0.0734, 0.9079, 0.9502], ["O", 0.5461, 0.9878, 0.7398], ["O", 0.2845, 0.2597, 0.6583], ["O", 0.3463, 0.326, 0.8289], ["B", 0.317, 0.1884, 0.8253], ["B", 0.4358, 0.1037, 0.9129], ["B", 0.6221, 0.9688, 0.7639], ["B", 0.9863, 0.8729, 0.7811], ["B", 0.5389, 0.5798, 0.6278], ["B", 0.8139, 0.1509, 0.7905], ["O", 0.5191, 0.3227, 0.6694], ["O", 0.8554, 0.9902, 0.8494], ["O", 0.5156, 0.226, 0.9259], ["O", 0.2722, 0.61, 0.9631], ["B", 0.7087, 0.8445, 0.6275], ["O", 0.1371, 0.4228, 0.8755], ["B", 0.5713, 0.7834, 0.9387], ["B", 0.2032, 0.3645, 0.759], ["B", 0.8683, 0.3371, 0.9493], ["O", 0.0641, 0.4272, 0.6409]]}, "definitions": "The barrier for holes is the channel's valence edge less the insulator's, and that for electrons is the insulator's conduction edge less the channel's. By our own rule, the glass's valence edge passes over one filled level for every 20 anions, which in oxides usually puts it 0.2 to 0.7 eV under the highest, and with nitrogen can put it further. Its conduction edge passes over up to as many empty levels that are spread over fewer than ten atoms.", "run_times": ["r²SCAN and HSE06 on the channel's crystal (4 atoms): 11 s on 16 vCPUs (Intel Xeon).", "melt, quench and vibrations of the glass with PET-MAD, 6 runs (130 atoms): 1,581 to 2,892 s each on 4 vCPUs (AMD EPYC, Intel Xeon).", "r²SCAN relaxation of the glass in the DFT code, 6 runs (130 atoms): 589 to 1,254 s each on 16 vCPUs (Intel Xeon).", "levels of the glass in the DFT code, once with HSE06 and twice with dielectric-dependent PBE0, 6 runs (130 atoms): 321 to 657 s each on 16 vCPUs (Intel Xeon).", "melt and quench of the insulator on the channel with PET-MAD, 10 runs (319 atoms): 983 to 3,381 s each on 16 vCPUs (AMD EPYC, Intel Xeon).", "r²SCAN relaxation of the stack in the DFT code, 10 runs (409 atoms): 457 to 1,528 s each on 16 vCPUs (Intel Xeon)."]}